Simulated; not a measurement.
{"formula": "La6Zn2N", "space_group": "P2_1/c", "property": "relaxed structure and formation energy", "method": {"name": "r²SCAN", "program": "dft", "known_error": "On alloys and other crystals with few anions or none in our tests, it missed measured formation enthalpies by 0.05 eV per atom and volumes by 1.5% on average. Its competing phases and elements may have used any of our builds. Put on one zero, their energies agreed within 0.13 meV per atom in nine of ten, but about one magnetic run in fifty ended in another state."}, "notes": ["The hull is built from a list of measured and predicted phases of these elements, in the same method. Most of those were relaxed by a learned potential and then loosely by DFT, which in a few left the potential's cell as it was.", "The states at the Fermi level are averaged over about 0.1 eV.", "A label such as La1 counts that element's sites, in the structure's order.", "The formation energy is relative to double hcp La, hcp Zn and N₂ molecules.", "Our list of phases has no other structure of this formula, so none was compared."], "caution": "Some of these results are doubtful; see the notes after them.", "structure": {"cell": {"a": 6.78, "b": 7.391, "c": 12.491, "beta": 121.78}, "sites": [["La", "4e", 0.1339, 0.205, 0.4507], ["La", "4e", 0.2617, 0.6788, 0.45], ["La", "4e", 0.3491, 0.0197, 0.2328], ["Zn", "4e", 0.181, 0.0864, 0.7411], ["N", "2a", 0, 0, 0]], "relaxed_in": "r²SCAN", "before_relaxation": {"source": "a calculated one from the Alexandria database", "space_group": "P2_1/c", "cell": {"a": 6.702, "b": 7.423, "c": 12.516, "beta": 122.09}, "sites": [["La", "4e", 0.1343, 0.2055, 0.4559], ["La", "4e", 0.2702, 0.6789, 0.4563], ["La", "4e", 0.3438, 0.0216, 0.2347], ["Zn", "4e", 0.1778, 0.0867, 0.7442], ["N", "2a", 0, 0, 0]]}}, "values": {"formation_energy_eV_per_atom": -0.471, "energy_above_hull_meV_per_atom": 54, "cohesive_energy_eV_per_atom": 3.95, "band_gap_eV": 0.0, "states_at_fermi_level_per_eV_per_atom": 0.77, "unenhanced_sommerfeld_coefficient_mJ_per_K2_per_mol_of_atoms": 1.81, "density_g_per_cm3": 6.11, "volume_Å3_per_atom": 29.56, "magnetic_order": "ferromagnetic", "kind_of_order_is_decided_in_this_method": false, "net_moment_μB_per_formula_unit": 1.01, "dimensions_of_bonding": 3, "is_polar": false, "nearest_neighbours_Å": {"La–N": 2.54, "La–Zn": 3.07}, "neighbours": {"La1": "1 N at 2.56 Å, 3 Zn (1 at 3.09, 1 at 3.20 and 1 at 3.58 Å) and 9 La at 3.60 to 4.04 Å", "La2": "1 N at 2.54 Å, 3 Zn (1 at 3.07, 1 at 3.19 and 1 at 3.78 Å) and 9 La at 3.58 to 4.08 Å", "La3": "1 N at 2.61 Å, 3 Zn (1 at 3.13, 1 at 3.15 and 1 at 3.86 Å) and 10 La at 3.58 to 4.14 Å", "Zn": "9 La at 3.07 to 3.86 Å", "N": "6 La (2 at 2.54, 2 at 2.56 and 2 at 2.61 Å) [NLa₆ octahedron]"}, "lowest_mixture_of_other_formulas": [{"formula": "La3ZnN", "space_group": "Pnma", "share_of_atoms": 0.556, "formation_energy_eV_per_atom": -0.799, "structure_is_from": "OQMD"}, {"formula": "La2Zn", "space_group": "I4/mmm", "share_of_atoms": 0.333, "formation_energy_eV_per_atom": -0.242, "structure_is_by_analogy": true}, {"formula": "La", "share_of_atoms": 0.111}], "energy_above_that_mixture_meV_per_atom": 54}, "notes_on_the_results": {"notes": ["DFT reaches this structure both by itself and after a learned potential has taken the relaxation's first steps. No distortion of lower symmetry was looked for, except any that an order of spins or orbitals brings, so the crystal may be unstable against one.", "The magnetic order is undecided, since the lowest states are too close to rank with confidence. DFT often gives a metal weak moments that the real one lacks, so this one's may not be real."]}, "run_times": {"relaxation_and_ground_state": ["The learned potential PET-MAD, first guess at the structure, which DFT may not use (18 atoms): 13 s on 4 vCPUs (Intel Xeon).", "r²SCAN single point, 2 runs (18 atoms, 24 k-points, spin-polarised): 2.2 to 2.6 min each on 4 vCPUs (Intel Xeon).", "r²SCAN single point, 11 runs: from 11 s (18 atoms, 72 k-points, light settings) to 2.3 min (18 atoms, 180 k-points, spin-polarised) on 16 vCPUs (AMD EPYC), summing to 9.7 min.", "r²SCAN relaxation, 3 runs (18 atoms): from 48 s (72 k-points, 7 steps) to 5.0 min (72 k-points, spin-polarised, 10 steps) on 16 vCPUs, summing to 7.3 min.", "r²SCAN single point with band energies (18 atoms, 180 k-points, bands at 159 k-points, spin-polarised): 2.9 min on 16 vCPUs (AMD EPYC).", "Together these used 5.6 vCPU-hours."]}}